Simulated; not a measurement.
{"material": "amorphous SiO₂/largely crystalline HfO₂ with an oxide layer of 75% Nb and 25% Ga", "family": "dipole layers between amorphous silica and largely crystalline hafnia", "design": {"dopant": "Ga", "codopant": "Nb", "share": 75}, "added_cations_1e14_per_cm2": {"Ga": 1.81, "Nb": 5.44}, "method": "Learned potentials made this structure. NEP89 quenched the two films, and PET-MAD relaxed them, and then, with every mass set to 25 u, melted the middle of the stack at 5000 K, held it at 3200 K for 4.5 ps, cooled it to 1400 K in 9 ps and then to 100 K, and relaxed it. r²SCAN in our DFT code at 500 eV (PAW, Γ point, dipole correction) then relaxed it for up to 12 steps, towards 0.12 eV/Å. Atoms tagged 0 stayed where the potentials put them, and those tagged 2 moved as one body. The undoped stacks' and crystalline oxides' values were calculated beforehand in our DFT code, with the same PAW files. A threshold shift is the vacuum step of a blank, which is the same stack with a layer of HfO₂, less this stack's.", "check_against_measurements": {"summary": "This method missed its check against measured shifts twice. At first, against the stack with no layer, only three of La, Al, Y, Mg and Sc had the right sign, where four were asked. The blank was brought in after that, and Ti, Ta, Sr and three lanthanides were tried, the last with Y standing in for them in the melt. Differences between layers were then 0.32 V off (root mean square), where 0.25 was allowed and predicting no change gives 0.44. Against the blank, ten of the 11 shifts were too negative, and two of the three measured as positive weren't reproduced. The most negative shift was about twice the largest reported for it, and for the four new elements with negative measured shifts, differences were no better than predicting none. So the check supports a large change's direction, and not its size. Most measured doses are unknown, and two values are inferred from abstracts. The other elements, and the gap, thickness and energy, are unchecked.", "properties": {"threshold shift": {"bar": "missed, with differences between layers 0.32 V off, where 0.25 was allowed and predicting no change gives 0.44, and two of three measured positive shifts not reproduced", "least_change_taken_as_resolved": "0.75 V"}}}, "limits": "There is no silicon channel, gate metal or fixed charge, and the layer was put at the interface by hand. The potentials have no explicit long-range electrostatics. PET-MAD's energies favour large dipoles more than r²SCAN's do, so it probably exaggerates differences between layers. The slab's free faces can set its gap. The melt's height is fixed by an assumed volume for each oxide, which the added thickness mostly repeats.", "zero_of_the_shifts": "The blank only adds HfO₂ to HfO₂, which should shift nothing, yet its vacuum step lies 0.26 ± 0.05 V from that of the stack with no layer, for an unknown cause. So the zero of these shifts is unsure by about that much, and those from the blank were mostly more negative than the measured ones. This layer's mean shift is negative from the blank and positive from the stack with no layer, so the calculation doesn't show which way it moves a threshold.", "cells": 125, "threshold_shift_V": {"mean": -0.053, "standard_error": 0.064}, "added_thickness_angstrom": {"mean": 3.068, "standard_error": 0.023}, "slab_gap_r2SCAN_plus_HSE06_opening_eV": {"mean": 4.216, "standard_error": 0.049}, "energy_per_cation_from_crystalline_oxide_eV": {"mean": 0.095, "standard_error": 0.031}, "single_cells_shifts_V": [0.27, -1.97, -1.01, 0.48, -0.12, 0.43, -0.07, -0.36, 0.28, -1.61, -1.16, 0.54, -0.1, 0.08, -1.5, -0.81, 1.21, -0.34, 0.27, -0.01, -1.17, -0.31, 0.09, 0.08, -0.01, 1.72, -0.62, -2.18, -0.23, 0.31, 0.0, -0.21, 0.46, -0.55, 0.28, -0.44, -0.37, -0.37, -0.25, -0.11, -0.14, 0.57, -0.27, 0.37, -0.51, 0.3, 1.31, 0.33, 1.73, 0.06, 0.37, -0.66, -1.38, 0.76, 0.33, 0.24, -2.02, -0.78, 0.76, 0.57, 0.34, 0.42, -0.05, -0.37, -0.04, -0.06, 0.88, -0.2, 0.22, 0.54, -0.2, 0.96, 0.48, -0.04, 0.23, -0.16, -0.97, -0.11, -0.28, -0.26, 0.0, -1.14, -0.98, -0.18, 0.77, 0.23, -0.56, -1.16, 0.1, 0.07, -0.06, 0.52, -0.74, 0.28, -0.97, 1.77, -0.55, 0.69, -0.34, -0.21, 0.54, -0.14, 0.66, 0.04, 0.69, 0.73, 0.5, 0.03, 0.74, 0.5, -0.02, -0.94, -0.6, 0.25, 0.36, 0.3, -0.63, -0.34, -0.76, 1.38, -0.27, -0.95, 0.38, -0.24, -0.31], "report": "Means over 125 cells, each ± its standard error. Learned potentials melted, quenched and relaxed them, and r²SCAN relaxed their middles further.\nLeft out: 3 because the gap was under 0.2 eV.\nThreshold shift from the blank: −0.05 ± 0.06 V. Single cells scatter by 0.71 V, with quartiles of −0.37, −0.04 and +0.37 V.\nThat is a dipole of −0.02 ± 0.02 D for each added cation, counted positive where the hafnia's side is positive.\nFrom the stack with no layer, the shift would be +0.20 ± 0.07 V. The check against measurements didn't settle which zero is better. The two zeros give opposite signs here.\nFormal ionic charges on the same atoms, with no electronic screening, would give −0.30 ± 0.32 V from the blank.\nIn 4 of the cells, HSE06 at fixed atoms moves the shift by −0.02 ± 0.02 V. That isn't included.\nNo measured shift was compared for Ga.\nNo measured shift was compared for Nb.\nGa: effective coordination number 4.0, with Ga–O bonds of 1.86 Å. Of its oxygens, 32% also bind Si and 43% Hf. Its depths have a standard deviation of 2.2 Å.\nNb: effective coordination number 4.7, with Nb–O bonds of 1.92 Å. Of its oxygens, 24% also bind Si and 56% Hf. Its depths have a standard deviation of 1.8 Å.\nAgainst the stack with no layer, Si–O–Si bridges change by −1.0 ± 0.2 a cell, and oxygens on just one Si by +2.1 ± 0.4. Against the blank, whose HfO₂ itself opens about two bridges, they change by +1.0 ± 0.2 and −2.0 ± 0.4.\nThickness added to the stack with no layer: +3.07 ± 0.02 Å. The melt was held 2.91 Å taller, by an assumed 40.1 Å³ for each added cation with its oxygen, so this thickness mostly repeats an input.\nGap of the whole slab: 4.22 ± 0.05 eV, against 5.09 in the blank. It is r²SCAN's mean of 3.12 eV, plus the 1.10 eV that HSE06 adds in 4 of the cells.\nIn r²SCAN the highest filled state lies 95% on O, with 37% in the two unmelted outer layers. In r²SCAN the lowest empty state lies 63% on Nb, 32% on O, with 1% in the two unmelted outer layers. A state's shares are as our DFT code divides it among the atoms, and another division would give other shares.\nEnergy to take in a cation from Ga₂O₃ (space group 12, relaxed in r²SCAN in VASP) and Nb₂O₅ (space group 15, relaxed in r²SCAN in VASP): +0.10 ± 0.03 eV. It includes what the fast quench leaves in the glass.\nr²SCAN's root mean square force on the melted atoms was 0.17 eV/Å before it relaxed them. The largest force left in a cell has a median of 0.10 eV/Å, and is at most 1.36.", "run_times": ["melt and quench of 2 cells with the learned potential PET-MAD, 64 runs (170 atoms): 2,083 to 6,668 s each on 4 vCPUs (AMD EPYC, Intel Xeon).", "r²SCAN relaxation in our DFT code, 128 runs (170 atoms): 102 to 1,479 s each on 16 vCPUs (AMD EPYC, Intel Xeon).", "HSE06 single point in our DFT code, 4 runs (170 atoms): 487 to 857 s each on 16 vCPUs (AMD EPYC, Intel Xeon)."]}